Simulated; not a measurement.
{"formula": "KTlO2", "space_group": "R-3m", "property": "point defect", "of": {"defect": "Cl on O's site"}, "method": {"name": "r²SCAN supercell at one k-point, searched from several starting structures in PBEsol, relaxed in VASP, given its energies by single points in our DFT code, corrected for its size, and set against HSE06's band edges", "program": "VASP 6.6.1 for the supercells' structures, with our DFT code for their energies, our DFT code for the band edges and the permittivity, and pydefect 0.10.1 for the correction", "known_error": "Twenty donors' levels were 0.15 eV from measured ones on average, but the seven deeper than 0.1 eV were 0.4 off and the worst 1.4; formation energies were 0.5 eV off for Schottky and Frenkel pairs, nearly all in halides, and a like calculation of neutral oxygen vacancies was 0.8 eV off. All those tests but the oxygen vacancies' had VASP's energies for the supercells, and not our DFT code's. The cells weren't relaxed again in our DFT code, which would usually change the energies only slightly."}, "notes": ["Charges from +1 to −1 were calculated, in a supercell of 64 atoms whose images lie 10.0 Å apart. There, at one mean-value k-point, away from Γ, VASP relaxed ten defect structures with PBEsol, and then, with r²SCAN, the best at each charge that the defect held. A relaxation stops, often at its first step in the second functional, once it is predicted to gain under 4 meV more in the first or 8 meV in the second, and that gain is counted. One that runs out of steps may have up to 50 meV left. The size correction (after Kumagai and Oba) uses a static permittivity of 7.9 to 15.1 by axis.", "Only the nearest neighbours are listed, so longer bonds may be left out.", "The remaining notes are on the crystal's structure and ground state.", "The gap in r²SCAN is typically 20 to 30% too narrow, by our tests."], "caution": "Some of these results are doubtful; see the notes after them.", "values": {"host_band_gap_eV": 2.08, "stable_charges": [1, 0], "further_charges_may_be_stable": true, "transition_levels": [{"charges": "+1/0", "above_valence_band_eV": 2.05, "below_conduction_band_eV": 0.03, "kind": "shallow donor"}], "formation_energy_with_fermi_level_at_valence_band_top_eV": {"+1": 0.2, "0": 2.24}, "formation_energy_with_fermi_level_in_mid_gap_eV": 1.23, "growth_for_these_energies": {"favours_the_defect": "most", "chemical_potentials_from_elements_at_0_K_eV": {"Cl": -2.4, "O": -1.1}, "in_equilibrium_with": ["O₂ gas at 1000 K and 1 bar", "solid KCl from the Materials Project", "solid Tl₄O₃ from the Materials Project"]}}, "structure": {"cell": {"a": 3.449, "c": 18.302}, "sites": [["K", "3a", 0, 0, 0], ["Tl", "3b", 0, 0, 0.5], ["O", "6c", 0, 0, 0.232]], "relaxed_in": "r²SCAN", "starting_structure": "a calculated one from the Materials Project"}, "ground_state": {"method": "r²SCAN", "program": "our DFT code", "energy_above_hull_meV_per_atom": 0, "magnetic_order": "none"}, "notes_on_the_results": {"notes": ["Aligned by the mean electrostatic potential, HSE06's valence-band top lies 0.64 eV below r²SCAN's, and its conduction-band bottom 0.15 eV above r²SCAN's, whose gap is 1.29 eV with the supercell's settings. These values leave out spin–orbit coupling, which narrows the ground state's gap by 0.05 eV. Unless it is said below, a deep level stays put while those edges move, so its depth changes by that edge's shift.", "The formation energies and levels are from single points in our DFT code with r²SCAN, at the same k-point, on the structures that VASP relaxed: the perfect cell's and the defect's at a charge of +1. The elements' energies are our DFT code's too, as the chemical potentials are. The structures, the spins, the orbitals that decide which states count and the band masses are VASP's. So are r²SCAN's own gap and band edges above.", "The level (+1/0) is shallow: no deeper state of its electron was found by a search that began in PBEsol, and a hydrogen-like model with a calculated band mass of 0.32 free-electron masses binds it by roughly 0.03 eV.", "At a charge of +1, it has 3 Tl at 2.69 Å and 3 K at 2.75 Å, where O had 3 Tl at 2.32 Å and 3 K at 2.72 Å, and lies 0.3 Å off the site.", "At a charge of −1 the extra electrons spread widely from each of the search's usual starting structures that settled in PBEsol, whose conduction band lies too low. So four distorted starting structures were relaxed again at a k-point where that band lies 0.45 eV higher. None gave a settled structure with those electrons localised in the gap. A DX centre isn't ruled out.", "Cl₂ and O₂ are taken as no richer than at 1000 K and 1 bar, and all else is at 0 K. The supercell's shape and volume were held, and the strain around this Cl reaches its images, so the formation energies may be too high or too low."]}, "run_times": {"this_property": ["Our DFT code, r²SCAN single point (4 atoms, 196 k-points): 5 s on 4 vCPUs (AMD EPYC).", "Our DFT code, HSE06 single point (4 atoms, 256 k-points): 10 s on 16 vCPUs (AMD EPYC).", "Our DFT code, r²SCAN single point with band energies (4 atoms, 432 k-points, bands at 4 k-points): 5 s on 4 vCPUs (AMD EPYC).", "Our DFT code, r²SCAN DFPT Γ-point phonons, permittivity and Born charges with their ground state (4 atoms, 432 k-points, further k-points of its own for the field's response): 13 s on 16 vCPUs (AMD EPYC).", "pydefect, finite-size charge corrections, 10 runs: 2 s each on 4 vCPUs (Intel Xeon), summing to 20 s.", "Our DFT code, r²SCAN single point, 2 runs (64 atoms, 1 k-point): 28 s and 42 s (charged cell) on 4 vCPUs (Intel Xeon).", "Its runs, timed or not, include those on the perfect crystal, and any on an element, but not those behind its hull of competing phases."]}}